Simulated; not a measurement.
{"formula": "RaMnF5", "space_group": "P2_12_12_1", "property": "electric field gradients and quadrupole couplings", "method": {"name": "r²SCAN+U (U = 1.7 eV on Mn)", "program": "dft", "known_error": "In our tests on 74 crystals, none a known magnet or with a U, 83 quadrupole couplings lay typically 10% from the measured ones, but small ones can be far off, and in four salts with nearly degenerate d orbitals Fe's Mössbauer splittings were mostly 1.6 to 3 times too large."}, "notes": ["The gradients are for atoms at rest. Vzz is the tensor's principal value of largest size. A coupling is the size of eQVzz/h, for the isotope's tabulated quadrupole moment Q (Stone, IAEA, INDC(NDS)-0833, 2021). A site's number counts its element's sites in the structure's order.", "We haven't compared a gradient at Ra with measurement, so the known error doesn't cover it.", "The gradients are those of the magnetic state, whose order, uneven filling of the orbitals or slight distortion can give a site a gradient or an asymmetry that the structure's symmetry forbids. Where it makes a site's atoms differ, the largest is given. An NQR line leaves out the hyperfine field of that order, which would split it.", "The values leave out spin–orbit coupling.", "The remaining notes are on the crystal's structure and ground state.", "Rough estimates, from structures that learned potentials relaxed, put some other structures of this formula higher, and DFT didn't calculate them.", "Nearly all the compounds of Ra from which the hull is built are copies of like elements' compounds, so a missing competing phase is likelier than usual.", "In our tests on five chlorides and bromides, the gap in r²SCAN with a U was up to 1.5 eV too narrow. We have tested no fluoride, whose gap may be several eV too narrow.", "r²SCAN+U can choose the wrong magnetic order, or give one to a crystal that really has none."], "caution": "The crystal's structure or ground state is in some doubt; see the notes after the results.", "structure": {"cell": {"a": 4.925, "b": 5.933, "c": 14.403}, "sites": [["Ra", "4a", 0.2337, 0.1352, 0.1605], ["Mn", "4a", 0.1577, 0.1212, 0.4161], ["F", "4a", 0.0037, 0.895, 0.4859], ["F", "4a", 0.0529, 0.8717, 0.0001], ["F", "4a", 0.1412, 0.6254, 0.1632], ["F", "4a", 0.1965, 0.119, 0.8245], ["F", "4a", 0.2066, 0.6422, 0.8441]], "relaxed_in": "r²SCAN+U (U = 1.7 eV on Mn)", "starting_structure": "a guess, made by putting other elements into another crystal's structure, with its cell estimated from like compounds, by learned potentials and a fit to DFT's volumes"}, "values": {"sites": {"Ra": {"Vzz_1e21_V_per_m2": -5.95, "asymmetry": 0.78}, "Mn": {"Vzz_1e21_V_per_m2": -5.47, "asymmetry": 0.28, "Vzz_axis": "at 89° to its shortest bond (to F)", "isotope": "55Mn", "quadrupole_coupling_size_MHz": 43.6, "highest_NQR_line_MHz": 12.9}, "F1": {"Vzz_1e21_V_per_m2": 9.81, "asymmetry": 0.31}, "F2": {"Vzz_1e21_V_per_m2": 10.4, "asymmetry": 0.12}, "F3": {"Vzz_1e21_V_per_m2": 9.05, "asymmetry": 0.22}, "F4": {"Vzz_1e21_V_per_m2": 3.47, "asymmetry": 0.04}, "F5": {"Vzz_1e21_V_per_m2": 9.04, "asymmetry": 0.06}}}, "ground_state": {"method": "r²SCAN+U", "program": "dft", "energy_above_hull_meV_per_atom": 0, "magnetic_order": "ferromagnetic", "kind_of_order_is_decided_in_this_method": false}, "notes_on_the_results": {"notes": ["By Löwdin's projections, Mn's d orbitals hold 4.88 electrons, and dxy + dx²−y² − (dxz + dyz)/2 − dz² is −0.50, with z along the axis of Vzz. These counts move charge from anions to cations, so they compare only between sites with like neighbours, and to about 0.03 electron. A positive imbalance makes Vzz more positive, but uneven p orbitals, which aren't counted, often outweigh it.", "The remaining notes are on the crystal's structure and ground state.", "The magnetic order is undecided, since the lowest states are too close to rank with confidence.", "The gap depends on the order: in r²SCAN+U and on the same k-points, another state, with opposed spins and no net moment, has a gap that is 0.09 eV wider.", "The electrons with a U may settle in several states, and this is the lowest that a search found in this cell."]}, "run_times": {"this_property": ["r²SCAN+U single point with electric field gradients (28 atoms, 100 k-points, spin-polarised): 2.0 min on 16 vCPUs (Intel Xeon).", "r²SCAN+U single point (28 atoms, 100 k-points, spin-polarised): 1.8 min on 16 vCPUs (Intel Xeon).", "Together these used 61 vCPU-minutes."]}}